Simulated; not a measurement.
{"formula": "Ca2InRh3O8", "space_group": "R3m", "property": "refractive index and optical absorption", "method": {"name": "r²SCAN by independent particles, moved to HSE06's gap, without excitons, local fields, phonons or spin–orbit coupling", "program": "dft"}, "notes": ["The onsets share the error of HSE06's gap. In our tests on 13 compounds of Ru, Rh or Os without moments, to which it gave under 2.3 eV, HSE06's gap was always wider than the measured one, by 0.35 eV on average.", "Coordinates of k are in the reciprocal axes of the conventional cell.", "The remaining notes are on the crystal's structure and ground state.", "The gap of an oxide of Zn, Cd, In or tetravalent Sn in r²SCAN is often half the real one."], "caution": "Some of these results are doubtful; see the notes after them.", "values": {"refractive_index_at_long_wavelengths": 2.34, "electronic_permittivity": 5.46, "refractive_index_at_589_nm": 2.66, "refractive_index_at_589_nm_by_polarisation": {"across c": 2.74, "along c": 2.47}, "birefringence_at_long_wavelengths": 0.157, "birefringence_at_589_nm": 0.27, "abbe_number": null, "onset_of_direct_absorption_at_1_per_μm_eV": 2.08, "onset_above_band_gap_eV": 0.01, "onset_of_direct_absorption_at_10_per_μm_eV": 3.03, "direct_absorption_at_589_nm_per_μm": 2.0, "efficiency_of_an_ideal_solar_cell_0.5_μm_thick_by_direct_absorption_percent": 20.7}, "structure": {"cell": {"a": 6.359, "c": 15.287}, "sites": [["Ca", "3a", 0, 0, 0], ["Ca", "3a", 0, 0, 0.3796], ["In", "3a", 0, 0, 0.6161], ["Rh", "9b", 0.1694, 0.8306, 0.833], ["O", "3a", 0, 0, 0.2308], ["O", "3a", 0, 0, 0.7627], ["O", "9b", 0.1519, 0.8481, 0.1], ["O", "9b", 0.1764, 0.8236, 0.571]], "relaxed_in": "r²SCAN", "starting_structure": "a calculated one from the Alexandria database"}, "ground_state": {"method": "r²SCAN", "program": "dft", "energy_above_hull_meV_per_atom": 114, "magnetic_order": "none"}, "notes_on_the_results": {"notes": ["The shift to HSE06's gap, of 1.41 eV, is probably set by d or f levels. It would then be false for the other transitions, and this spectrum far from the real one.", "Every transition is moved up by 1.41 eV, which makes the least direct gap 2.07 eV, as in HSE06. That is also its band gap.", "The transition across r²SCAN's least direct gap, at the zone-boundary point k = (0, 0.5, 1), is weak: its Kane energy 2|p|²/m is 0.08 eV, as a mean over polarisations (0.10 across c and 0.04 along c). No transition at that point up to 3.0 eV higher has a mean Kane energy of 1 eV.", "The polarisations' onsets lie close together: their spread, from where one reaches 1 per μm to where all do, is 0.03 eV.", "Up to 9 eV, the mean ε₂, smoothed by 0.1 eV, has peaks of 2.8 at 3.5 eV, 4.2 at 5.3 eV and 9.1 at 7.4 eV.", "Light of 589 nm lies above the direct gap, so the index there is the real part of a complex one, which we haven't tested and which can change fast with the wavelength. The mean index rises by 0.0001 from 656 to 486 nm, for an Abbe number of 21095.5, which doesn't count, since the crystal absorbs at or near those wavelengths.", "Sunlight (AM1.5G) offers 13.1 mA/cm² above the band gap of 2.07 eV, of which a film 500 nm thick on a mirror, with no reflection at its front, absorbs 12.7. With only the radiative loss of a perfect absorber with that gap, a film's efficiency would be 20.7%. That is as uncertain as the absorption near the edge.", "The shift exceeds the gap that it corrects, so the strength of the absorption near the edge is uncertain."], "on_the_method": {"known_error": "In our test on pyrite, in which so large a shift was set by d levels, this method put the edge of absorption over 1 eV too high."}}, "run_times": {"this_property": ["HSE06 single point with band energies (14 atoms, 108 k-points, bands at 2 k-points): 47 s on 16 vCPUs (AMD EPYC).", "r²SCAN single point with independent-particle optics (14 atoms, 6×6×6 k-mesh, 131 bands, k·p interpolation between the k-points): 67 s on 4 vCPUs (AMD EPYC).", "r²SCAN single point with independent-particle optics (14 atoms, 6×6×6 k-mesh, 1 k-point for the optics, 44 empty bands): 32 s on 4 vCPUs (AMD EPYC).", "Together these used 19 vCPU-minutes."]}}